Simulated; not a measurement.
{"formula": "La2SiO4Se", "space_group": "Pbcm", "property": "point defect", "of": {"defect": "F on O's site", "site": ["O", "8e", 0.2341, 0.5789, 0.0325]}, "method": {"name": "HSE06 supercell at one k-point, with the atoms held where r²SCAN left them after a search in PBEsol, and corrected for its size", "program": "VASP 6.6.1, with our DFT code for the band gap and the permittivities, and pydefect 0.10.1 for the correction"}, "notes": ["Charges from +1 to −1 were calculated, in a supercell of 64 atoms whose images lie 9.7 Å apart. There, at one mean-value k-point, away from Γ, VASP relaxed twelve defect structures with PBEsol, and then, with r²SCAN, the best at each charge that the defect held. A relaxation stops, often at its first step in the second functional, once it is predicted to gain under 4 meV more in the first or 8 meV in the second, and that gain is counted. One that runs out of steps may have up to 50 meV left. The size correction (after Kumagai and Oba) uses a static permittivity of 16 to 32 by axis. Of two sites it is on the one that is lowest at a charge of +1, by 0.14 eV in PBEsol. Its other charges were started only there, and on another site its levels may differ.", "Only the nearest neighbours are listed, so longer bonds may be left out.", "The remaining notes are on the crystal's structure and ground state.", "The gap in r²SCAN is typically 20 to 30% too narrow, by our tests."], "caution": "Some of these results are doubtful; see the notes after them.", "structure": {"cell": {"a": 6.303, "b": 7.346, "c": 11.221}, "sites": [["La", "4c", 0.1067, 0.25, 0], ["La", "4d", 0.3754, 0.5381, 0.25], ["Si", "4c", 0.6114, 0.25, 0], ["O", "8e", 0.2341, 0.5789, 0.0325], ["O", "8e", 0.4529, 0.2313, 0.6154], ["Se", "4d", 0.0803, 0.8989, 0.25]], "relaxed_in": "r²SCAN", "starting_structure": "a calculated one from the Materials Project"}, "values": {"host_band_gap_eV": 3.75, "stable_charges": [1, -1], "transition_levels": [{"charges": "+1/-1", "above_valence_band_eV": 2.57, "below_conduction_band_eV": 1.18}]}, "ground_state": {"method": "r²SCAN", "program": "our DFT code", "energy_above_hull_meV_per_atom": 0, "magnetic_order": "none"}, "notes_on_the_results": {"notes": ["VASP then ran HSE06 on four of the defect's structures and on the perfect cell, with the atoms held. Those are the states that were stable in r²SCAN or might become so, and the hybrid hasn't tested any other charge. The valence-band top is the perfect cell's highest level, moved by r²SCAN's step from its k-point to the true top, and the gap of 3.8 eV is HSE06's by our DFT code.", "As the Fermi level rises through the gap, the defect's charge goes from +1 to −1. (+1/−1) lies 2.57 eV above the valence-band top and 1.18 eV below the conduction-band bottom. It takes more than one electron at once (negative U), and there the charge 0 lies 0.82 eV higher.", "Counting from the valence-band top, the study from r²SCAN's energies, in the same gap, has (+1/−1) at 2.48 eV.", "At a charge of +1, it has 1 Si at 1.69 Å, where O had 1 Si at 1.63 Å. At a charge of −1, it has 3 La at 2.39 to 2.49 Å and 3 O at 2.73 to 2.83 Å, where O had 1 Si at 1.63 Å, 3 La at 2.52 to 2.61 Å and 3 O at 2.59 to 2.82 Å (of which 1 Si is now 2.97 Å away), and lies 0.3 Å off the site, and one Si atom has moved 1.1 Å away from the defect's site.", "Much of the conduction-band bottom lies on La, whose 4f levels r²SCAN misplaces, so the defect's levels are less sure than usual.", "HSE06 often makes so wide a gap too narrow, by a few tenths of an eV or, in the widest, by over 2 eV, so levels may lie further from one edge or both than is given, and one just inside the true gap may be missed."], "on_the_method": {"known_error": "Twenty donors' levels were 0.13 eV from measured ones on average, but the eight deeper than 0.1 eV were 0.3 off and the worst 1.2."}}, "run_times": {"this_property": ["Our DFT code, r²SCAN single point (32 atoms, 16 k-points): 63 s on 4 vCPUs (AMD EPYC 7R43).", "Our DFT code, HSE06 single point (32 atoms, 16 k-points): 3.7 min on 16 vCPUs (Intel Xeon).", "Our DFT code, r²SCAN single point with band energies (32 atoms, 54 k-points, bands at 4 k-points): 17 s on 16 vCPUs (Intel Xeon).", "Our DFT code, r²SCAN DFPT Γ-point phonons, permittivity and Born charges with their ground state (32 atoms, 36 k-points, further k-points of its own for the field's response): 3.6 min on 16 vCPUs (AMD EPYC).", "pydefect, finite-size charge corrections, 20 runs: 2 to 6 s each on 4 vCPUs (AMD EPYC), summing to 57 s.", "Its runs, timed or not, include those on the perfect crystal, and the semilocal search for the defect's structures."]}}